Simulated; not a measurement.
{"formula": "ScPd5S", "space_group": "P4/mmm", "property": "surface energy and work function", "of": {"face": "(1 0 1)", "termination": "half a plane of Pd, with Pd at 0.74 Å and Pd at 0.99 Å beneath it as cut"}, "method": {"name": "r²SCAN on a slab", "program": "dft", "known_error": "In our r²SCAN tests, work functions were 0.2 eV too low on average and up to 0.7 (37 faces of 16 crystals), and five elements' mean surface energies within 21% of measurement; compounds' are untested."}, "notes": ["The surface stress is rough: in our test on one face of a metal, it went from 0.8 to 1.9 N/m with the mesh and the thickness.", "The cut leaves half of one plane on each side, and a face that ends in a whole plane can have very different values.", "The cut breaks 28.3 Pd–Pd (2.81 to 2.95 Å), 12.6 Sc–Pd (2.81 to 2.82 Å) and 6.3 Pd–S (2.48 Å) bonds per nm², for the two new faces together.", "The slab is bare and stoichiometric. A learned potential (PET-OMat) chose its cut and starting positions, from which r²SCAN relaxed it. A reconstruction may have been missed, and no other thickness was tried."], "values": {"surface_energy_J_per_m2": 1.38, "work_function_eV": 4.31, "tensile_surface_stress_averaged_over_directions_N_per_m": 0.5, "outer_atoms_move_out_from_slab_middle_A": {"Pd": -0.27}}, "structure": {"cell": {"a": 3.989, "c": 6.898}, "sites": [["Sc", "1a", 0, 0, 0], ["Pd", "1c", 0.5, 0.5, 0], ["Pd", "4i", 0, 0.5, 0.2862], ["S", "1d", 0.5, 0.5, 0.5]], "relaxed_in": "r²SCAN", "starting_structure": "a calculated one, made by putting other elements into a structure from the Materials Project or the Crystallography Open Database and relaxing it with the learned potential PET-OMat", "slab": {"atoms": 56, "thickness_A": 13.8, "surface_cell": {"a": 3.99, "b": 15.94, "gamma": 90.0}}}, "ground_state": {"method": "r²SCAN", "program": "dft", "energy_above_hull_meV_per_atom": 71, "magnetic_order": "none"}, "notes_on_the_results": {"notes": ["Another cut of this face gives 1.39 J/m², as the mean of its two sides."]}, "run_times": {"this_property": ["The learned potential PET-OMat, first guess at the structure, which DFT may not use (7 atoms): 11 s on 4 vCPUs (AMD EPYC).", "The learned potential PET-OMat, screening and relaxations of candidate slabs, 3 runs (at most 112 atoms): from 42 s (1 face) to 2.9 min (13 faces) on 16 vCPUs, summing to 4.3 min.", "r²SCAN relaxation in a fixed cell, 5 runs (cell with vacuum): from 38 s (28 atoms, 49 k-points, 4 steps) to 1.9 min (28 atoms, 60 k-points, 5 steps) on 16 vCPUs, summing to 5.7 min.", "r²SCAN single point, 8 runs: from 10 s (14 atoms, 10×10×10 k-mesh) to 2.8 min (56 atoms, 56 k-points, cell with vacuum) on 16 vCPUs, summing to 8.4 min.", "r²SCAN single point, 2 runs (7 atoms): 76 s (1,904 k-points) and 1.9 min (1,862 k-points) on 4 vCPUs (Intel Xeon).", "Together these used 5.1 vCPU-hours.", "These runs were for 5 cuts of its faces together."]}}